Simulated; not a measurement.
{"series": "Loss of L from MoCl4L2 as a neutral molecule, in the gas", "what_changes": "the ligand L", "about": "These values are gathered from the members' own records, and the series may have further members that aren't given here. A pair of members is compared in the methods that have both. The methods disagree on it if two put it in opposite orders, each by more than any stated margin, and it's otherwise too close to tell if one is within that margin. Signs are counted likewise. A percentage is null where the mean size is within the margin. Agreement between methods doesn't show that they're right.", "quantities": [{"quantity": "the reaction's enthalpy at 298 K, in kJ/mol", "methods_and_checks": ["Single points, in Gaussian bases, on PBE0-D3(BJ) structures, with shared vibrational and spin–orbit terms. CCSD(T) is in a triple-zeta basis, with MP2's correction to quadruple zeta. A member may never have been made. The check that follows covers only the members that are marked as within it. On 25 measured binding enthalpies of neutral ligands (mostly CO on transition metals, and amines and ethers on group 13), ωB97M-V is off by a mean of 13 kJ/mol (12%), and misses the marks that were set beforehand."], "members": [{"member": "MoCl4(PMe3)2 (L = PMe3, trimethylphosphine)", "note": "It's within the check.", "ωB97M-V": 128.7, "PBE0-D3(BJ)": 134.6, "r²SCAN-D4": 124.9, "ωB97M(2)": 132.5}, {"member": "MoCl4(NCMe)2 (L = NCMe, acetonitrile)", "note": "It's within the check. ", "ωB97M-V": 46.8, "PBE0-D3(BJ)": 52.8, "r²SCAN-D4": 55.6, "ωB97M(2)": 51.7, "CCSD(T)": 48.9}, {"member": "MoCl4(thf)2 (L = thf, tetrahydrofuran)", "note": "It's within the check.", "ωB97M-V": 75.4, "PBE0-D3(BJ)": 67.1, "r²SCAN-D4": 66.8, "ωB97M(2)": 79.0}], "agreement": {"margin": 4.0, "all methods": {"on_each_member's_sign": {"agree": 3, "disagree": 0}, "on_each_pair's_order": {"agree": 3, "disagree": 0}}, "PBE0-D3(BJ) against ωB97M-V": {"on_each_member's_sign": {"agree": 3, "disagree": 0}, "on_each_pair's_order": {"agree": 3, "disagree": 0}, "mean_difference": 1.2, "mean_absolute_difference_as_percent_of_the_mean_size": 8.1, "mean_absolute_difference_in_changes_between_members_as_percent_of_their_mean_size": 17.5}, "r²SCAN-D4 against ωB97M-V": {"on_each_member's_sign": {"agree": 3, "disagree": 0}, "on_each_pair's_order": {"agree": 3, "disagree": 0}, "mean_difference": -1.2, "mean_absolute_difference_as_percent_of_the_mean_size": 8.4, "mean_absolute_difference_in_changes_between_members_as_percent_of_their_mean_size": 21.2}, "ωB97M(2) against ωB97M-V": {"on_each_member's_sign": {"agree": 3, "disagree": 0}, "on_each_pair's_order": {"agree": 3, "disagree": 0}, "mean_difference": 4.1, "mean_absolute_difference_as_percent_of_the_mean_size": 4.9, "mean_absolute_difference_in_changes_between_members_as_percent_of_their_mean_size": 1.6}}}, {"quantity": "the length of the bond that breaks, in Å", "methods_and_checks": ["Relaxed in PBE0-D3(BJ), in the DFT code. On 33 measured gas-phase bond lengths, PBE0-D3(BJ) is off by a mean of 0.009 Å (0.5%), and passes the marks that were set beforehand."], "members": [{"member": "MoCl4(PMe3)2 (L = PMe3, trimethylphosphine)", "PBE0-D3(BJ)": 2.543}, {"member": "MoCl4(NCMe)2 (L = NCMe, acetonitrile)", "PBE0-D3(BJ)": 2.105}, {"member": "MoCl4(thf)2 (L = thf, tetrahydrofuran)", "PBE0-D3(BJ)": 2.055}]}]}